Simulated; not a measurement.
{"formula": "AgTeBr", "space_group": "P2_1/m", "property": "refractive index and optical absorption", "method": {"name": "r²SCAN+rVV10 by independent particles, moved to HSE06's gap, without excitons, local fields, phonons or spin–orbit coupling", "program": "dft", "known_error": "In our tests on 54 crystals with direct gaps over 1.2 eV, it missed the refractive index measured below the gap by 3% on average, while Abbe numbers were about a quarter too high, and absorption near the edge was often only half the measured."}, "notes": ["The onsets share the error of HSE06's gap. In our tests on 80 compounds of Cu or Ag, HSE06 missed the measured gap by 0.35 eV on average, and was usually too narrow.", "Coordinates of k are in the reciprocal axes of the conventional cell.", "The remaining notes are on the crystal's structure and ground state.", "r²SCAN+rVV10 puts Cu's and Ag's filled d levels too high, so such a compound's gap is typically 1 to 2 eV too narrow, and can close."], "caution": "Some of these results are doubtful; see the notes after them.", "structure": {"cell": {"a": 4.876, "b": 4.069, "c": 8.83, "beta": 99.8}, "sites": [["Ag", "2e", 0.1837, 0.25, 0.1712], ["Te", "2e", 0.6009, 0.25, 0.4104], ["Br", "2e", 0.2006, 0.25, 0.8604]], "relaxed_in": "r²SCAN+rVV10", "starting_structure": "a calculated one from the Alexandria database"}, "values": {"refractive_index_at_long_wavelengths": 2.85, "electronic_permittivity": 8.12, "refractive_index_at_589_nm": 3.46, "refractive_index_at_589_nm_by_polarisation": {"at 31° from a": 2.46, "at 21° from c": 3.65, "along b": 4.09}, "birefringence_at_long_wavelengths": 0.834, "birefringence_at_589_nm": 1.625, "abbe_number": null, "onset_of_direct_absorption_at_1_per_μm_eV": 1.45, "onset_above_band_gap_eV": 0.73, "onset_of_direct_absorption_at_10_per_μm_eV": 2.15, "direct_absorption_at_589_nm_per_μm": 8.5, "efficiency_of_an_ideal_solar_cell_0.5_μm_thick_by_direct_absorption_percent": 14.8}, "ground_state": {"method": "r²SCAN+rVV10", "program": "dft", "energy_above_hull_meV_per_atom": 29, "magnetic_order": "none"}, "notes_on_the_results": {"notes": ["Every transition is moved up by 0.52 eV, which makes the least direct gap 0.98 eV, as in HSE06. The band gap in HSE06 is 0.72 eV, and without phonons nothing is absorbed between the two.", "The transition across r²SCAN+rVV10's least direct gap, at the zone-boundary point k = (0.5, 0, 0), is weak: its Kane energy 2|p|²/m is 0.08 eV, as a mean over polarisations. The first transition at that point whose mean Kane energy is 1 eV or more lies 1.28 eV higher.", "Direct absorption that is under 1 per μm, but can still matter in a thick piece, begins at the least direct gap of 0.98 eV.", "Some polarisation reaches 1 per μm at 1.25 eV, and at 2.22 eV all of them do, a spread of 0.98 eV. The first polarisation lies at 31° from c and the last at 32° from a, 81° apart. In between, the strongest absorption falls back to 1.4 per μm, at 1.41 eV.", "Up to 8 eV, the mean ε₂, smoothed by 0.1 eV, has peaks of 11 at 2.9 eV and 7.2 at 5.9 eV.", "Light of 589 nm lies above the direct gap, so the index there is the real part of a complex one, which we haven't tested and which can change fast with the wavelength. The mean index rises by 0.2716 from 656 to 486 nm, for an Abbe number of 9.1, which doesn't count, since the crystal absorbs at or near those wavelengths.", "Sunlight (AM1.5G) offers 59.5 mA/cm² above the band gap of 0.72 eV, of which a film 500 nm thick on a mirror, with no reflection at its front, absorbs 37.2 by direct transitions. With only the radiative loss of a perfect absorber with that gap, a film's efficiency would be 14.8%. That is as uncertain as the absorption near the edge.", "The shift exceeds the gap that it corrects, so the strength of the absorption near the edge is uncertain. Local fields would lower the index and the absorption most for light polarised perpendicular to its layers. In our tests on four layered semiconductors, that index less the one within the layers was 0.2 to 0.6 too high, so a large birefringence may be half the real one, and a small one many times too small or of the wrong sign. If p, d or f levels of Te form a band edge, spin–orbit coupling mixes them, which can brighten a weak or forbidden transition, though not one that parity forbids, and can shrink the spread between polarisations.", "Spin–orbit coupling, which is left out, narrows the least direct gap by 0.14 eV, and may move the onsets by as much."]}, "run_times": {"this_property": ["HSE06 single point with band energies, 2 runs (6 atoms, 105 k-points): 16 s (bands at 7 k-points) and 17 s (bands at 5 k-points) on 16 vCPUs.", "HSE06 single point (6 atoms, 105 k-points): 12 s on 16 vCPUs (AMD EPYC).", "r²SCAN+rVV10 single point with independent-particle optics (6 atoms, 196 k-points, 98-point k-mesh for the optics, 74 bands, k·p interpolation between the k-points): 56 s on 4 vCPUs (Intel Xeon).", "r²SCAN+rVV10 single point with independent-particle optics (6 atoms, 196 k-points, 1 k-point for the optics, 9 empty bands): 30 s on 4 vCPUs (Intel Xeon).", "Together these used 18 vCPU-minutes."]}}